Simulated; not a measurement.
{"formula": "Cs3K2YF9", "space_group": "P-3m1", "property": "band gap", "method": {"name": "HSE06, without phonons or spin–orbit coupling", "program": "dft", "known_error": "In our tests HSE06 and r²SCAN disagreed on which magnets are half-metals, as on Co₂MnSi and Co₂FeSi, and we have no test of one spin's gap against measurement."}, "notes": ["HSE06 exaggerates a metal's splitting of the spins, and can make a half-metal of one that really has no such gap, or no moments.", "The calculation keeps the crystal's symmetry, so it could miss a gap that needs orbitals or charges to order, or atoms to pair.", "The remaining notes are on the crystal's structure and ground state.", "r²SCAN can give a metal moments that are too large, or that the real one lacks, and can choose the wrong order."], "caution": "The crystal's structure or ground state is in some doubt; see the notes after the results.", "structure": {"cell": {"a": 6.682, "c": 8.518}, "sites": [["Cs", "1a", 0, 0, 0], ["Cs", "2d", "1/3", "2/3", 0.3181], ["K", "2d", "1/3", "2/3", 0.8059], ["Y", "1b", 0, 0, 0.5], ["F", "3e", 0.5, 0, 0], ["F", "6i", 0.1518, 0.8482, 0.6479]], "relaxed_in": "r²SCAN", "starting_structure": "a calculated one from the Alexandria database"}, "values": {"band_gap_eV": 0.0, "gap_of_one_spin_eV": 8.61, "sizes_of_the_largest_moments_within_atomic_spheres_μB": {"F": 0.34}}, "ground_state": {"method": "r²SCAN", "program": "dft", "energy_above_hull_meV_per_atom": 64, "band_gap_eV": 0.0, "magnetic_order": "ferromagnetic", "kind_of_order_is_decided_in_this_method": false}, "notes_on_the_results": {"notes": ["The bands touch, cross or nearly do, so any gap is under 0.05 eV.", "The band edges aren't followed once the gap has closed, so how far the bands overlap or have crossed is unknown.", "It is a half-metal in HSE06: the majority spin has a gap of 8.61 eV, with the Fermi level about 1.3 eV above the gap's lower edge.", "In r²SCAN it is a half-metal too.", "The remaining notes are on the crystal's structure and ground state.", "The magnetic order is undecided, since the lowest states are too close to rank with confidence.", "The ground state's Fermi level lies less than 0.1 eV below a gap of about 7.1 eV, with 1 hole between them for every 15 atoms. The crystal's carriers and moments are those of holes in its anions' p bands. A functional without exact exchange spreads such holes too far, and so can a hybrid on the same symmetric structure. A real crystal would probably trap them, on single anions or in bonds between two, and not be a magnetic metal."]}, "run_times": {"this_property": ["HSE06 single point with band energies (15 atoms, 4×4×4 k-mesh, bands at 4 k-points, spin-polarised): 90 s on 16 vCPUs (Intel Xeon)."]}}